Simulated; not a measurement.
{"formula": "Eu3S2F4", "space_group": "I4/mmm", "property": "magnetic moments under pressure", "method": {"name": "r²SCAN, from cells of slightly less and more volume with the shape and atoms relaxed, at 0 K", "program": "dft", "known_error": "In our tests of r²SCAN on three strongly magnetic metals, the net moment's fall with pressure was within 12% of the measured one in two of them, but three times too small in YFe₂, and in 29 crystals whose d ln m/d ln V was 1 or more, another meta-GGA found no magnetic order in half, and typically differed by a factor of two in the rest."}, "notes": ["Those differ slightly, which adds to the error of any difference between the runs, and can by itself fail a check.", "The remaining notes are on the crystal's structure and ground state.", "r²SCAN can make the volume of a compound of divalent Eu 5% too small.", "r²SCAN can choose the wrong magnetic order in a metal."], "caution": "Some of these results are doubtful; see the notes after them.", "values": {"log_moment_slope_with_log_volume": 0.1, "hydrostatic_bulk_modulus_GPa": 89.8}, "structure": {"cell": {"a": 3.972, "c": 19.502}, "sites": [["Eu", "2a", 0, 0, 0], ["Eu", "4e", 0, 0, 0.3416], ["S", "4e", 0, 0, 0.1941], ["F", "8g", 0, 0.5, 0.0683]], "relaxed_in": "r²SCAN", "starting_structure": "a calculated one from the Materials Project"}, "ground_state": {"method": "r²SCAN", "program": "dft", "energy_above_hull_meV_per_atom": 13, "magnetic_order": "ferromagnetic", "kind_of_order_is_decided_in_this_method": false}, "notes_on_the_results": {"notes": ["With 2% less and more volume (steps of 0.02 in ln V), and the shape and atoms relaxed, in the same magnetic order, the pressure changes by +1.84 and −1.76 GPa, which is a bulk modulus of 89.8 GPa. Each 1% of volume changes a by 0.31% and c by 0.38%.", "The integral of the spin density's size, which is 2.23 μB per atom, changes by −0.17% when squeezed and by +0.24% when stretched, so d ln m/d ln V is 0.10. The net moment doesn't change.", "Its elastic constants didn't settle whether the structure is mechanically stable, and these results are for it with its symmetry kept.", "The remaining notes are on the crystal's structure and ground state.", "Its Eu has a moment of about 6 μB, which marks it as trivalent, or nearly so. The real trivalent ion has no moment in its ground state, since its orbital moment, which is left out here, cancels its spin. r²SCAN also puts its one empty majority-spin 4f level at or just above the Fermi level, which closes any real gap or makes it far too narrow.", "The magnetic order is undecided, since the lowest states are too close to rank with confidence.", "r²SCAN puts europium's filled 4f states too high, which often closes a gap, and then makes its magnetic order unreliable. In that functional the crystal's electrons nearly fill whole bands, so the real one may well be a semiconductor."]}, "run_times": {"this_property": ["r²SCAN relaxation in a fixed cell, 4 runs (9 atoms, 675 k-points, spin-polarised): from 78 s (3 steps) to 1.8 min (5 steps) on 16 vCPUs (AMD EPYC), summing to 5.9 min.", "r²SCAN relaxation in a fixed cell (9 atoms, 675 k-points, spin-polarised, 4 steps): 30 s on 16 vCPUs (AMD EPYC).", "Together these used 1.7 vCPU-hours."]}}